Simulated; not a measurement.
{"formula": "Co3Ga2Ge2", "space_group": "Immm", "property": "electron–phonon coupling and superconductivity", "method": {"name": "An attempt at harmonic phonons and their coupling to the electrons by linear response in r²SCAN, without spin–orbit coupling, and then at the isotropic Eliashberg equations, with an assumed μ* of 0.13, the conventional value (arXiv:cond-mat/9604124), which we take at the phonons' root mean square energy", "program": "dft", "known_error": "In our tests on 39 superconductors it gave 0.3 to 5.5 times the measured transition temperature, and typically 1.3 times, on 20 its λ was typically 1.5 times the value inferred from experiment, and a few metals that hardly superconduct, or don't, got transitions of up to 12 K."}, "notes": ["The remaining notes are on the crystal's structure and ground state.", "r²SCAN puts the magnetic metals Cr, Fe and Co too low in energy beside many of their compounds, so one that has been made can seem unstable, most of all where that element is among its competing phases.", "r²SCAN can give a metal moments that are too large, or that the real one lacks, and can choose the wrong order."], "caution": "Some of these results are doubtful; see the notes after them.", "structure": {"cell": {"a": 3.947, "b": 4.059, "c": 11.35}, "sites": [["Co", "2a", 0, 0, 0], ["Co", "4i", 0, 0, 0.2396], ["Ga", "4j", 0.5, 0, 0.3833], ["Ge", "4j", 0.5, 0, 0.1244]], "relaxed_in": "r²SCAN", "starting_structure": "a calculated one from the Alexandria database"}, "values": {"electron_phonon_coupling_lambda": null, "superconducting_temperature_K": null}, "ground_state": {"method": "r²SCAN", "program": "dft", "energy_above_hull_meV_per_atom": 57, "magnetic_order": "ferromagnetic"}, "notes_on_the_results": {"notes": ["No value is given. The ground state has moments, which a run in PBEsol didn't keep, and this calculation is of the crystal without them.", "The run's numbers follow all the same. They may be far off.", "The DFT code relaxed the crystal again in r²SCAN, where its volume is 0.9% smaller and its cell's proportions change by 3%. Linear response gave its harmonic phonons and their coupling to the electrons, on a mesh that stands for a supercell 11 Å wide. The electrons' smearing of 0.4 eV, with which the phonons were calculated, can hide a weak charge-density wave. For the sums over the Fermi surface, the phonons and their coupling were interpolated onto a much denser mesh.", "Coupling: λ = 0.25, with 0.34 states per eV per atom at r²SCAN's Fermi level. The density of states is averaged over much less than 0.1 eV, and a mean over that range differs from it. The phonons that couple have a logarithmic mean of 17.6 meV and a root mean square of 20.2 meV, so λ⟨ω²⟩ = 102 meV². That product goes inversely as the mass of the atoms that move, so it weighs light atoms most, and compares the strength of scattering only between crystals of like masses. The highest phonon is 39.0 meV.", "Phonons under 17.7 meV give half of λ. By wavevector, the 39% of the zone that couples most strongly gives half. The three lowest of the 21 branches give 18%. By the atoms that move, Co gives 0.12, Ga gives 0.07 and Ge gives 0.07.", "Transition: the isotropic Eliashberg equations give none down to 0.1 K with an assumed repulsion of μ* = 0.13, or even 0.10.", "The coupling makes the electrons 1 + λ = 1.25 times as heavy, and with that their heat capacity over the temperature is γ = 7.09 mJ/(mol K²) per formula unit. The bands alone give a plasma energy of E = 3.8 eV and a Fermi speed of v = 0.45 × 10⁶ m/s, in the mean over directions. With no isotropic transition, no gap, penetration depth or coherence length is given.", "With an eighth of the points on the mesh for the Fermi surface, λ comes out 1% higher. The full mesh's density of states is within 3% of the converged one. The phonons' own mesh wasn't refined. The phonons were calculated directly at none of the wavevectors that would double the primitive cell, so an instability there could be missed."]}, "run_times": {"this_property": ["r²SCAN single point, 2 runs (7 atoms): 6 s (120 k-points) and 17 s (972 k-points) on 4 vCPUs (Intel Xeon).", "r²SCAN relaxation (7 atoms, 400 k-points, 6 steps): 24 s on 4 vCPUs (Intel Xeon).", "r²SCAN DFPT electron–phonon coupling with its ground state, Boltzmann resistivity and Eliashberg equations (7 atoms, 405 k-points, 15-point q-mesh, 7,680-point fine k- and q-mesh): 1.7 h on 60 vCPUs (Intel Xeon).", "Together these used 100 vCPU-hours."]}}